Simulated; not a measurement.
{"formula": "Tl2CrO4", "space_group": "C2/m", "property": "infrared spectrum", "method": {"name": "r²SCAN, from the harmonic vibrations at Γ and the Born charges", "program": "dft", "known_error": "In our tests of r²SCAN on 200 measured infrared and Raman lines of 41 crystals, half of the frequencies were within 1.6% and nine in ten within 7%, soft ones worst, but no intensity was compared with a measurement."}, "notes": ["By symmetry, the optical modes are 26Ag + 16Bg, seen in Raman spectra alone; and 15Au + 24Bu, seen in infrared spectra alone.", "Only a few kinds of bond are examined in naming a mode's motion, so it may also stretch others.", "The lines are at their harmonic, transverse frequencies. Stability away from Γ wasn't calculated. Intensities are areas, averaged over directions and for a mole of the formula as it's written. A relative one has the largest as 100, and is null where symmetry forbids the line. Brackets give the direction of the field that is absorbed. Only the main shares of the kinetic energy are given.", "The values leave out spin–orbit coupling.", "The remaining notes are on the crystal's structure and ground state.", "The gap in r²SCAN is typically 20 to 30% too narrow, by our tests."], "caution": "Some of these results are doubtful; see the notes after them.", "structure": {"cell": {"a": 12.757, "b": 5.795, "c": 14.706, "beta": 113.42}, "sites": [["Tl", "4i", 0.0058, 0, 0.1331], ["Tl", "4i", 0.1225, 0, 0.6323], ["Tl", "4i", 0.3174, 0, 0.8875], ["Tl", "4i", 0.4228, 0, 0.6133], ["Cr", "4i", 0.2235, 0, 0.3615], ["Cr", "4i", 0.3604, 0, 0.1419], ["O", "4i", 0.1723, 0, 0.4475], ["O", "4i", 0.2264, 0, 0.0641], ["O", "4i", 0.3637, 0, 0.4136], ["O", "4i", 0.4432, 0, 0.0796], ["O", "8j", 0.1106, 0.2647, 0.7889], ["O", "8j", 0.1782, 0.2328, 0.2915]], "relaxed_in": "r²SCAN", "starting_structure": "a measured one from the Crystallography Open Database"}, "values": {"infrared_active_lines": 39, "strongest_line_cm-1": 857, "its_intensity_km_per_mol": 763, "total_intensity_km_per_mol": 3489, "highest_polar_longitudinal_frequency_cm-1": 942, "lines": [{"frequency_cm-1": 12, "symmetry": "Ag", "relative_intensity": null, "raman_active": true, "kinetic_energy": "Tl 84%"}, {"frequency_cm-1": 15, "symmetry": "Bg", "relative_intensity": null, "raman_active": true, "kinetic_energy": "Tl 84%"}, {"frequency_cm-1": 20, "symmetry": "Au (∥ b)", "relative_intensity": 0, "raman_active": false, "kinetic_energy": "Tl 88%"}, {"frequency_cm-1": 25, "symmetry": "Ag", "relative_intensity": null, "raman_active": true, "kinetic_energy": "Tl 94%"}, {"frequency_cm-1": 26, "symmetry": "Bg", "relative_intensity": null, "raman_active": true, "kinetic_energy": "Tl 94%"}, {"frequency_cm-1": 26, "symmetry": "Bu (⊥ b)", "relative_intensity": 0, "raman_active": false, "kinetic_energy": "Tl 91%"}, {"frequency_cm-1": 30, "symmetry": "Bu (⊥ b)", "relative_intensity": 0, "raman_active": false, "kinetic_energy": "Tl 93%"}, {"frequency_cm-1": 34, "symmetry": "Ag", "relative_intensity": null, "raman_active": true, "kinetic_energy": "Tl 94%"}, {"frequency_cm-1": 42, "symmetry": "Ag", "relative_intensity": null, "raman_active": true, "kinetic_energy": "Tl 88%"}, {"frequency_cm-1": 43, "symmetry": "Bg", "relative_intensity": null, "raman_active": true, "kinetic_energy": "Tl 94%"}, {"frequency_cm-1": 44, "symmetry": "Bg", "relative_intensity": null, "raman_active": true, "kinetic_energy": "Tl 97%"}, {"frequency_cm-1": 44, "symmetry": "Au (∥ b)", "relative_intensity": 0, "raman_active": false, "kinetic_energy": "Tl 91%"}, {"frequency_cm-1": 45, "symmetry": "Au (∥ b)", "relative_intensity": 0, "raman_active": false, "kinetic_energy": "Tl 94%"}, {"frequency_cm-1": 46, "symmetry": "Ag", "relative_intensity": null, "raman_active": true, "kinetic_energy": "Tl 95%"}, {"frequency_cm-1": 46, "symmetry": "Bu (⊥ b)", "relative_intensity": 0, "raman_active": false, "kinetic_energy": "Tl 92%"}, {"frequency_cm-1": 54, "symmetry": "Ag", "relative_intensity": null, "raman_active": true, "kinetic_energy": "Tl 88%"}, {"frequency_cm-1": 54, "symmetry": "Bu (⊥ b)", "relative_intensity": 0, "raman_active": false, "kinetic_energy": "Tl 99%"}, {"frequency_cm-1": 59, "symmetry": "Bu (⊥ b)", "relative_intensity": 4, "raman_active": false, "kinetic_energy": "Tl 85%"}, {"frequency_cm-1": 60, "symmetry": "Ag", "relative_intensity": null, "raman_active": true, "kinetic_energy": "Tl 89%"}, {"frequency_cm-1": 62, "symmetry": "Bu (⊥ b)", "relative_intensity": 0, "raman_active": false, "kinetic_energy": "Tl 90%"}, {"frequency_cm-1": 63, "symmetry": "Ag", "relative_intensity": null, "raman_active": true, "kinetic_energy": "Tl 84%"}, {"frequency_cm-1": 68, "symmetry": "Au (∥ b)", "relative_intensity": 19, "raman_active": false, "kinetic_energy": "O 50%, Cr 26%, Tl 24%", "motion": "shifts CrO₄ groups"}, {"frequency_cm-1": 68, "symmetry": "Bu (⊥ b)", "relative_intensity": 9, "raman_active": false, "kinetic_energy": "O 49%, Tl 28%, Cr 23%"}, {"frequency_cm-1": 73, "symmetry": "Au (∥ b)", "relative_intensity": 2, "raman_active": false, "kinetic_energy": "O 56%, Cr 28%, Tl 17%", "motion": "shifts CrO₄ groups"}, {"frequency_cm-1": 74, "symmetry": "Bg", "relative_intensity": null, "raman_active": true, "kinetic_energy": "O 52%, Cr 32%, Tl 15%", "motion": "shifts CrO₄ groups"}, {"frequency_cm-1": 75, "symmetry": "Bu (⊥ b)", "relative_intensity": 18, "raman_active": false, "kinetic_energy": "O 47%, Cr 27%, Tl 27%", "motion": "shifts CrO₄ groups"}, {"frequency_cm-1": 77, "symmetry": "Ag", "relative_intensity": null, "raman_active": true, "kinetic_energy": "O 46%, Tl 30%, Cr 23%"}, {"frequency_cm-1": 85, "symmetry": "Bg", "relative_intensity": null, "raman_active": true, "kinetic_energy": "O 57%, Cr 36%", "motion": "shifts CrO₄ groups"}, {"frequency_cm-1": 85, "symmetry": "Ag", "relative_intensity": null, "raman_active": true, "kinetic_energy": "O 48%, Cr 35%, Tl 18%", "motion": "shifts CrO₄ groups"}, {"frequency_cm-1": 85, "symmetry": "Bu (⊥ b)", "relative_intensity": 3, "raman_active": false, "kinetic_energy": "O 50%, Cr 34%, Tl 15%", "motion": "shifts CrO₄ groups"}, {"frequency_cm-1": 97, "symmetry": "Bu (⊥ b)", "relative_intensity": 6, "raman_active": false, "kinetic_energy": "O 59%, Cr 27%", "motion": "shifts CrO₄ groups"}, {"frequency_cm-1": 100, "symmetry": "Ag", "relative_intensity": null, "raman_active": true, "kinetic_energy": "O 50%, Cr 39%", "motion": "shifts CrO₄ groups"}, {"frequency_cm-1": 102, "symmetry": "Au (∥ b)", "relative_intensity": 2, "raman_active": false, "kinetic_energy": "O 97%", "motion": "turns CrO₄ groups"}, {"frequency_cm-1": 106, "symmetry": "Bg", "relative_intensity": null, "raman_active": true, "kinetic_energy": "O 98%", "motion": "turns CrO₄ groups"}, {"frequency_cm-1": 113, "symmetry": "Ag", "relative_intensity": null, "raman_active": true, "kinetic_energy": "O 63%, Cr 24%"}, {"frequency_cm-1": 115, "symmetry": "Bg", "relative_intensity": null, "raman_active": true, "kinetic_energy": "O 98%", "motion": "turns CrO₄ groups"}, {"frequency_cm-1": 116, "symmetry": "Au (∥ b)", "relative_intensity": 0, "raman_active": false, "kinetic_energy": "O 96%", "motion": "turns CrO₄ groups"}, {"frequency_cm-1": 126, "symmetry": "Au (∥ b)", "relative_intensity": 0, "raman_active": false, "kinetic_energy": "O 94%", "motion": "turns CrO₄ groups"}, {"frequency_cm-1": 127, "symmetry": "Bg", "relative_intensity": null, "raman_active": true, "kinetic_energy": "O 98%", "motion": "turns CrO₄ groups"}, {"frequency_cm-1": 129, "symmetry": "Ag", "relative_intensity": null, "raman_active": true, "kinetic_energy": "O 88%", "motion": "turns CrO₄ groups"}, {"frequency_cm-1": 136, "symmetry": "Bg", "relative_intensity": null, "raman_active": true, "kinetic_energy": "O 97%", "motion": "turns CrO₄ groups"}, {"frequency_cm-1": 138, "symmetry": "Au (∥ b)", "relative_intensity": 2, "raman_active": false, "kinetic_energy": "O 96%", "motion": "turns CrO₄ groups"}, {"frequency_cm-1": 141, "symmetry": "Bu (⊥ b)", "relative_intensity": 0, "raman_active": false, "kinetic_energy": "O 80%", "motion": "turns CrO₄ groups"}, {"frequency_cm-1": 144, "symmetry": "Ag", "relative_intensity": null, "raman_active": true, "kinetic_energy": "O 73%, Cr 21%"}, {"frequency_cm-1": 155, "symmetry": "Bu (⊥ b)", "relative_intensity": 3, "raman_active": false, "kinetic_energy": "O 82%", "motion": "turns CrO₄ groups"}, {"frequency_cm-1": 339, "symmetry": "Au (∥ b)", "relative_intensity": 0, "raman_active": false, "kinetic_energy": "O 100%", "motion": "bends CrO₄ groups"}, {"frequency_cm-1": 341, "symmetry": "Bg", "relative_intensity": null, "raman_active": true, "kinetic_energy": "O 99%", "motion": "bends CrO₄ groups"}, {"frequency_cm-1": 341, "symmetry": "Au (∥ b)", "relative_intensity": 0, "raman_active": false, "kinetic_energy": "O 99%", "motion": "bends CrO₄ groups"}, {"frequency_cm-1": 343, "symmetry": "Bg", "relative_intensity": null, "raman_active": true, "kinetic_energy": "O 100%", "motion": "bends CrO₄ groups"}, {"frequency_cm-1": 344, "symmetry": "Ag", "relative_intensity": null, "raman_active": true, "kinetic_energy": "O 98%", "motion": "bends CrO₄ groups"}, {"frequency_cm-1": 347, "symmetry": "Bu (⊥ b)", "relative_intensity": 0, "raman_active": false, "kinetic_energy": "O 97%", "motion": "bends CrO₄ groups"}, {"frequency_cm-1": 354, "symmetry": "Ag", "relative_intensity": null, "raman_active": true, "kinetic_energy": "O 99%", "motion": "bends CrO₄ groups"}, {"frequency_cm-1": 361, "symmetry": "Bu (⊥ b)", "relative_intensity": 0, "raman_active": false, "kinetic_energy": "O 98%", "motion": "bends CrO₄ groups"}, {"frequency_cm-1": 372, "symmetry": "Au (∥ b)", "relative_intensity": 0, "raman_active": false, "kinetic_energy": "O 77%, Cr 23%", "motion": "bends CrO₄ groups"}, {"frequency_cm-1": 373, "symmetry": "Bu (⊥ b)", "relative_intensity": 0, "raman_active": false, "kinetic_energy": "O 80%, Cr 20%", "motion": "bends CrO₄ groups"}, {"frequency_cm-1": 377, "symmetry": "Ag", "relative_intensity": null, "raman_active": true, "kinetic_energy": "O 80%, Cr 20%", "motion": "bends CrO₄ groups"}, {"frequency_cm-1": 379, "symmetry": "Au (∥ b)", "relative_intensity": 0, "raman_active": false, "kinetic_energy": "O 77%, Cr 23%", "motion": "bends CrO₄ groups"}, {"frequency_cm-1": 380, "symmetry": "Bg", "relative_intensity": null, "raman_active": true, "kinetic_energy": "O 78%, Cr 21%", "motion": "bends CrO₄ groups"}, {"frequency_cm-1": 381, "symmetry": "Bu (⊥ b)", "relative_intensity": 0, "raman_active": false, "kinetic_energy": "O 78%, Cr 22%", "motion": "bends CrO₄ groups"}, {"frequency_cm-1": 382, "symmetry": "Ag", "relative_intensity": null, "raman_active": true, "kinetic_energy": "O 79%, Cr 21%", "motion": "bends CrO₄ groups"}, {"frequency_cm-1": 385, "symmetry": "Bg", "relative_intensity": null, "raman_active": true, "kinetic_energy": "O 78%, Cr 22%", "motion": "bends CrO₄ groups"}, {"frequency_cm-1": 386, "symmetry": "Ag", "relative_intensity": null, "raman_active": true, "kinetic_energy": "O 83%, Cr 17%", "motion": "bends CrO₄ groups"}, {"frequency_cm-1": 386, "symmetry": "Bu (⊥ b)", "relative_intensity": 1, "raman_active": false, "kinetic_energy": "O 83%, Cr 17%", "motion": "bends CrO₄ groups"}, {"frequency_cm-1": 390, "symmetry": "Bu (⊥ b)", "relative_intensity": 0, "raman_active": false, "kinetic_energy": "O 82%, Cr 18%", "motion": "bends CrO₄ groups"}, {"frequency_cm-1": 397, "symmetry": "Ag", "relative_intensity": null, "raman_active": true, "kinetic_energy": "O 83%, Cr 17%", "motion": "bends CrO₄ groups"}, {"frequency_cm-1": 857, "symmetry": "Au (∥ b)", "relative_intensity": 100, "raman_active": false, "kinetic_energy": "O 64%, Cr 36%", "motion": "stretches Cr–O antisymmetrically"}, {"frequency_cm-1": 858, "symmetry": "Bg", "relative_intensity": null, "raman_active": true, "kinetic_energy": "O 63%, Cr 37%", "motion": "stretches Cr–O antisymmetrically"}, {"frequency_cm-1": 860, "symmetry": "Au (∥ b)", "relative_intensity": 55, "raman_active": false, "kinetic_energy": "O 63%, Cr 37%", "motion": "stretches Cr–O antisymmetrically"}, {"frequency_cm-1": 860, "symmetry": "Bg", "relative_intensity": null, "raman_active": true, "kinetic_energy": "O 63%, Cr 37%", "motion": "stretches Cr–O antisymmetrically"}, {"frequency_cm-1": 864, "symmetry": "Bu (⊥ b)", "relative_intensity": 99, "raman_active": false, "kinetic_energy": "O 66%, Cr 34%", "motion": "stretches Cr–O antisymmetrically"}, {"frequency_cm-1": 869, "symmetry": "Ag", "relative_intensity": null, "raman_active": true, "kinetic_energy": "O 70%, Cr 30%", "motion": "stretches Cr–O antisymmetrically"}, {"frequency_cm-1": 876, "symmetry": "Bu (⊥ b)", "relative_intensity": 10, "raman_active": false, "kinetic_energy": "O 87%", "motion": "stretches Cr–O"}, {"frequency_cm-1": 878, "symmetry": "Bu (⊥ b)", "relative_intensity": 10, "raman_active": false, "kinetic_energy": "O 93%", "motion": "stretches Cr–O"}, {"frequency_cm-1": 880, "symmetry": "Ag", "relative_intensity": null, "raman_active": true, "kinetic_energy": "O 92%", "motion": "stretches Cr–O"}, {"frequency_cm-1": 883, "symmetry": "Ag", "relative_intensity": null, "raman_active": true, "kinetic_energy": "O 95%", "motion": "stretches Cr–O"}, {"frequency_cm-1": 892, "symmetry": "Bu (⊥ b)", "relative_intensity": 61, "raman_active": false, "kinetic_energy": "O 75%, Cr 25%", "motion": "stretches Cr–O"}, {"frequency_cm-1": 895, "symmetry": "Ag", "relative_intensity": null, "raman_active": true, "kinetic_energy": "O 70%, Cr 30%", "motion": "stretches Cr–O antisymmetrically"}, {"frequency_cm-1": 902, "symmetry": "Bu (⊥ b)", "relative_intensity": 10, "raman_active": false, "kinetic_energy": "O 69%, Cr 31%", "motion": "stretches Cr–O antisymmetrically"}, {"frequency_cm-1": 906, "symmetry": "Ag", "relative_intensity": null, "raman_active": true, "kinetic_energy": "O 66%, Cr 33%", "motion": "stretches Cr–O antisymmetrically"}, {"frequency_cm-1": 910, "symmetry": "Bu (⊥ b)", "relative_intensity": 38, "raman_active": false, "kinetic_energy": "O 70%, Cr 30%", "motion": "stretches Cr–O antisymmetrically"}, {"frequency_cm-1": 920, "symmetry": "Ag", "relative_intensity": null, "raman_active": true, "kinetic_energy": "O 66%, Cr 34%", "motion": "stretches Cr–O antisymmetrically"}]}, "ground_state": {"method": "r²SCAN", "program": "dft", "energy_above_hull_meV_per_atom": 0, "magnetic_order": "none"}, "notes_on_the_results": {"notes": ["The second strongest line, at 864 cm⁻¹, is 99% as strong as the strongest, so a small error could make them change places.", "The Born charges, as means over directions and each element's atoms, are 1.94 for Tl, 2.74 for Cr and −1.65 for O. A line's dipole needn't follow from the mean Born charges, since their principal values run from 1.46 to 2.43 for Tl and from −3.60 to −0.61 for O.", "The lowest vibration at Γ, at 12 cm⁻¹, is too near zero to tell whether the crystal would distort."]}, "run_times": {"this_property": ["r²SCAN DFPT Γ-point phonons, permittivity and Born charges with their ground state (28 atoms, 36 k-points, further k-points of its own for the field's response): 3.1 min on 16 vCPUs (Intel Xeon)."]}}